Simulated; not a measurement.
{"material": "amorphous Ca₂Sm₂O₅ on GaN", "family": "amorphous insulators on GaN and silicon carbide", "design": {"channel": "GaN", "host": "Ca", "guest": "Sm", "share": 0.5, "nitrogen": 0}, "what": "one periodic stack of amorphous Ca₂Sm₂O₅ and GaN(0001), with two interfaces", "formula": "Ca24Ga120Sm24H18N120O69", "method": "Quenched from the melt with the learned potential PET-MAD, and partly relaxed in r²SCAN (our DFT code) with the channel's inner planes held. The barriers use this stack's line-up, HSE06 edges for the channel, and dielectric-dependent PBE0 edges for the vibrating glass. The channel is two mirrored halves, whose backs are capped with hydrogen and face each other across a gap.", "check_against_measurements": {"summary": "Barriers for holes were compared with 18 photoemission values from three groups, mostly of simple oxides on GaN. A change of insulator within one group's values was 0.63 eV off, against 1.03 eV for predicting no change, but among the metal oxides alone it was hardly better than predicting no change. Barriers for electrons failed the same check (1.6 eV off, no better than no change), and oxynitrides, the interface's own dipole and the other properties are unchecked.", "properties": {"barrier for holes": {"bar": "missed, with an error in a change of 0.63 eV, where 0.5 was allowed and predicting no change gives 1.03", "least_change_taken_as_resolved": "0.65 eV"}}, "failed": {"barrier for electrons": "an error in a change of 1.63 eV, against a bar of 0.50 and 1.60 for predicting no change"}}, "known_limit": "Against 12 measured cases on GaN and SiC, ten of this method's conduction edges were within about 0.8 eV, as often high as low. MgO's was about 3 eV too low, and that of an oxide of Al and Ti 1.5 eV too high. So a change in the barrier for electrons between insulators was no better than predicting none. Where our DFT code holds a lanthanide's 4f shell in the core, it uses pslibrary's PAW files with an added f projector. That projector was set by agreement with VASP, so a repeat in VASP isn't wholly independent.", "caveats": ["The learned potential treated Sm as Y. DFT has Sm with its 4f shell in the core, so the edges leave out any 4f levels.", "By our own rule, a cell is partly crystallised if its cations' strongest Bragg peak is over half a perfect crystal's. Glassy ones have 0.15 to 0.4 of it, and some lie between.", "The hybrid's gaps of these glasses can miss those of real films by about 2 eV either way. Silica's is 9.9 eV against a measured 8.9 (Afanas'ev and Stesmans, 2000), and MgO's barriers on GaN are 2.3 eV for holes and 0.1 for electrons, against a measured 1.2 and 2.8 (Supardan and colleagues, 2019)."], "quench_ps": 13.8, "partly_crystallised": false, "strongest_bragg_peak_of_the_cations": 0.361, "barriers_ev": {"electrons": 0.926, "holes": 0.808}, "r2scan_gap_at_one_k_point_ev": 2.205, "largest_force_left_ev_angstrom": 0.305, "structure_from_learned_potential": {"lattice_angstrom": [[9.567, 5.524, 0.0], [-9.567, 5.524, 0.0], [0.0, 0.0, 48.664]], "sites_fractional": [["Ga", 0.0089, 0.502, 0.5766], ["Ga", 0.1633, 0.8355, 0.5769], ["Ga", 0.9952, 0.9979, 0.5763], ["Ga", 0.1744, 0.3348, 0.576], ["Ga", 0.3318, 0.6757, 0.577], ["Ga", 0.3333, 0.1635, 0.5792], ["Ga", 0.5043, 0.5156, 0.581], ["Ga", 0.6665, 0.8399, 0.5774], ["Ga", 0.5026, 0.0037, 0.5784], ["Ga", 0.6648, 0.333, 0.5684], ["Ga", 0.834, 0.6617, 0.5757], ["Ga", 0.8423, 0.1794, 0.5761], ["N", 0.1651, 0.6712, 0.5626], ["N", 0.3355, 0.0017, 0.5644], ["N", 0.1683, 0.1631, 0.5639], ["N", 0.3385, 0.5082, 0.5644], ["N", 0.5022, 0.839, 0.5636], ["N", 0.4983, 0.3397, 0.566], ["N", 0.669, 0.6717, 0.5644], ["N", 0.8324, 0.0062, 0.5637], ["N", 0.6693, 0.1686, 0.5623], ["N", 0.8372, 0.4969, 0.5627], ["N", 0.9956, 0.8316, 0.5627], ["N", 0.0107, 0.3392, 0.5623], ["Ga", 0.1668, 0.6676, 0.5231], ["Ga", 0.3337, 0.0, 0.524], ["Ga", 0.1665, 0.1657, 0.5236], ["Ga", 0.3343, 0.5018, 0.524], ["Ga", 0.5003, 0.834, 0.5236], ["Ga", 0.4965, 0.3343, 0.5234], ["Ga", 0.6663, 0.6673, 0.524], ["Ga", 0.833, 0.0003, 0.5235], ["Ga", 0.6668, 0.1642, 0.5222], ["Ga", 0.8363, 0.5016, 0.5221], ["Ga", 0.0, 0.8335, 0.5231], ["Ga", 0.0016, 0.3343, 0.5228], ["N", 0.0, 0.5, 0.51], ["N", 0.1667, 0.8333, 0.51], ["N", 0.0, 0.0, 0.51], ["N", 0.1667, 0.3333, 0.51], ["N", 0.3333, 0.6667, 0.51], ["N", 0.3333, 0.1667, 0.51], ["N", 0.5, 0.5, 0.51], ["N", 0.6667, 0.8333, 0.51], ["N", 0.5, 0.0, 0.51], ["N", 0.6667, 0.3333, 0.51], ["N", 0.8333, 0.6667, 0.51], ["N", 0.8333, 0.1667, 0.51], ["Ga", 0.0, 0.5, 0.4698], ["Ga", 0.1667, 0.8333, 0.4698], ["Ga", 0.0, 0.0, 0.4698], ["Ga", 0.1667, 0.3333, 0.4698], ["Ga", 0.3333, 0.6667, 0.4698], ["Ga", 0.3333, 0.1667, 0.4698], ["Ga", 0.5, 0.5, 0.4698], ["Ga", 0.6667, 0.8333, 0.4698], ["Ga", 0.5, 0.0, 0.4698], ["Ga", 0.6667, 0.3333, 0.4698], ["Ga", 0.8333, 0.6667, 0.4698], ["Ga", 0.8333, 0.1667, 0.4698], ["N", 0.1667, 0.6667, 0.4567], ["N", 0.3333, 1.0, 0.4567], ["N", 0.1667, 0.1667, 0.4567], ["N", 0.3333, 0.5, 0.4567], ["N", 0.5, 0.8333, 0.4567], ["N", 0.5, 0.3333, 0.4567], ["N", 0.6667, 0.6667, 0.4567], ["N", 0.8333, 1.0, 0.4567], ["N", 0.6667, 0.1667, 0.4567], ["N", 0.8333, 0.5, 0.4567], ["N", 0.0, 0.8333, 0.4567], ["N", 1.0, 0.3333, 0.4567], ["Ga", 0.1667, 0.6667, 0.4165], ["Ga", 0.3333, 1.0, 0.4165], ["Ga", 0.1667, 0.1667, 0.4165], ["Ga", 0.3333, 0.5, 0.4165], ["Ga", 0.5, 0.8333, 0.4165], ["Ga", 0.5, 0.3333, 0.4165], ["Ga", 0.6667, 0.6667, 0.4165], ["Ga", 0.8333, 1.0, 0.4165], ["Ga", 0.6667, 0.1667, 0.4165], ["Ga", 0.8333, 0.5, 0.4165], ["Ga", 0.0, 0.8333, 0.4165], ["Ga", 1.0, 0.3333, 0.4165], ["N", 0.0, 0.5, 0.4033], ["N", 0.1667, 0.8333, 0.4033], ["N", 0.0, 0.0, 0.4033], ["N", 0.1667, 0.3333, 0.4033], ["N", 0.3333, 0.6667, 0.4033], ["N", 0.3333, 0.1667, 0.4033], ["N", 0.5, 0.5, 0.4033], ["N", 0.6667, 0.8333, 0.4033], ["N", 0.5, 0.0, 0.4033], ["N", 0.6667, 0.3333, 0.4033], ["N", 0.8333, 0.6667, 0.4033], ["N", 0.8333, 0.1667, 0.4033], ["Ga", 0.0, 0.5, 0.3631], ["Ga", 0.1667, 0.8333, 0.3631], ["Ga", 0.0, 0.0, 0.3631], ["Ga", 0.1667, 0.3333, 0.3631], ["Ga", 0.3333, 0.6667, 0.3631], ["Ga", 0.3333, 0.1667, 0.3631], ["Ga", 0.5, 0.5, 0.3631], ["Ga", 0.6667, 0.8333, 0.3631], ["Ga", 0.5, 0.0, 0.3631], ["Ga", 0.6667, 0.3333, 0.3631], ["Ga", 0.8333, 0.6667, 0.3631], ["Ga", 0.8333, 0.1667, 0.3631], ["N", 0.1667, 0.6667, 0.3499], ["N", 0.3333, 1.0, 0.3499], ["N", 0.1667, 0.1667, 0.3499], ["N", 0.3333, 0.5, 0.3499], ["N", 0.5, 0.8333, 0.3499], ["N", 0.5, 0.3333, 0.3499], ["N", 0.6667, 0.6667, 0.3499], ["N", 0.8333, 1.0, 0.3499], ["N", 0.6667, 0.1667, 0.3499], ["N", 0.8333, 0.5, 0.3499], ["N", 0.0, 0.8333, 0.3499], ["N", 1.0, 0.3333, 0.3499], ["H", 0.3333, 1.0, 0.329], ["H", 0.1667, 0.1667, 0.329], ["H", 0.3333, 0.5, 0.329], ["H", 0.5, 0.8333, 0.329], ["H", 0.6667, 0.6667, 0.329], ["H", 0.6667, 0.1667, 0.329], ["H", 0.8333, 0.5, 0.329], ["H", 0.0, 0.8333, 0.329], ["H", 1.0, 0.3333, 0.329], ["Ga", 0.0067, 0.5037, 0.9992], ["Ga", 0.1689, 0.8343, 0.0092], ["Ga", 0.0076, 0.9964, 0.9995], ["Ga", 0.1596, 0.321, 0.999], ["Ga", 0.3396, 0.6607, 1.0], ["Ga", 0.3456, 0.1737, 0.9992], ["Ga", 0.5052, 0.5025, 0.9952], ["Ga", 0.6708, 0.8342, 0.9989], ["Ga", 0.4946, 0.9876, 0.9982], ["Ga", 0.6735, 0.3306, 0.9983], ["Ga", 0.8329, 0.6581, 0.9977], ["Ga", 0.8327, 0.1676, 0.0091], ["N", 0.1745, 0.6686, 0.0139], ["N", 0.337, 0.0028, 0.0138], ["N", 0.1719, 0.1627, 0.013], ["N", 0.3314, 0.4887, 0.0118], ["N", 0.5032, 0.829, 0.0135], ["N", 0.5112, 0.3407, 0.0121], ["N", 0.6703, 0.6672, 0.0117], ["N", 0.8406, 0.0016, 0.0129], ["N", 0.6597, 0.1567, 0.0137], ["N", 0.8384, 0.4966, 0.0132], ["N", 0.9976, 0.8274, 0.0138], ["N", 0.0018, 0.3349, 0.0141], ["Ga", 0.1679, 0.6647, 0.0543], ["Ga", 0.3363, 0.0033, 0.0542], ["Ga", 0.1679, 0.1665, 0.0529], ["Ga", 0.3342, 0.4979, 0.0523], ["Ga", 0.5006, 0.833, 0.0531], ["Ga", 0.5022, 0.3361, 0.0522], ["Ga", 0.6663, 0.6655, 0.0521], ["Ga", 0.8337, 0.9975, 0.054], ["Ga", 0.6631, 0.1659, 0.0541], ["Ga", 0.8337, 0.4996, 0.0528], ["Ga", 0.9969, 0.8319, 0.0542], ["Ga", 0.0029, 0.336, 0.0544], ["N", 0.0, 0.5, 0.0665], ["N", 0.1667, 0.8333, 0.0665], ["N", 0.0, 0.0, 0.0665], ["N", 0.1667, 0.3333, 0.0665], ["N", 0.3333, 0.6667, 0.0665], ["N", 0.3333, 0.1667, 0.0665], ["N", 0.5, 0.5, 0.0665], ["N", 0.6667, 0.8333, 0.0665], ["N", 0.5, 0.0, 0.0665], ["N", 0.6667, 0.3333, 0.0665], ["N", 0.8333, 0.6667, 0.0665], ["N", 0.8333, 0.1667, 0.0665], ["Ga", 0.0, 0.5, 0.1067], ["Ga", 0.1667, 0.8333, 0.1067], ["Ga", 0.0, 0.0, 0.1067], ["Ga", 0.1667, 0.3333, 0.1067], ["Ga", 0.3333, 0.6667, 0.1067], ["Ga", 0.3333, 0.1667, 0.1067], ["Ga", 0.5, 0.5, 0.1067], ["Ga", 0.6667, 0.8333, 0.1067], ["Ga", 0.5, 0.0, 0.1067], ["Ga", 0.6667, 0.3333, 0.1067], ["Ga", 0.8333, 0.6667, 0.1067], ["Ga", 0.8333, 0.1667, 0.1067], ["N", 0.1667, 0.6667, 0.1199], ["N", 0.3333, 1.0, 0.1199], ["N", 0.1667, 0.1667, 0.1199], ["N", 0.3333, 0.5, 0.1199], ["N", 0.5, 0.8333, 0.1199], ["N", 0.5, 0.3333, 0.1199], ["N", 0.6667, 0.6667, 0.1199], ["N", 0.8333, 1.0, 0.1199], ["N", 0.6667, 0.1667, 0.1199], ["N", 0.8333, 0.5, 0.1199], ["N", 0.0, 0.8333, 0.1199], ["N", 1.0, 0.3333, 0.1199], ["Ga", 0.1667, 0.6667, 0.1601], ["Ga", 0.3333, 1.0, 0.1601], ["Ga", 0.1667, 0.1667, 0.1601], ["Ga", 0.3333, 0.5, 0.1601], ["Ga", 0.5, 0.8333, 0.1601], ["Ga", 0.5, 0.3333, 0.1601], ["Ga", 0.6667, 0.6667, 0.1601], ["Ga", 0.8333, 1.0, 0.1601], ["Ga", 0.6667, 0.1667, 0.1601], ["Ga", 0.8333, 0.5, 0.1601], ["Ga", 0.0, 0.8333, 0.1601], ["Ga", 1.0, 0.3333, 0.1601], ["N", 0.0, 0.5, 0.1733], ["N", 0.1667, 0.8333, 0.1733], ["N", 0.0, 0.0, 0.1733], ["N", 0.1667, 0.3333, 0.1733], ["N", 0.3333, 0.6667, 0.1733], ["N", 0.3333, 0.1667, 0.1733], ["N", 0.5, 0.5, 0.1733], ["N", 0.6667, 0.8333, 0.1733], ["N", 0.5, 0.0, 0.1733], ["N", 0.6667, 0.3333, 0.1733], ["N", 0.8333, 0.6667, 0.1733], ["N", 0.8333, 0.1667, 0.1733], ["Ga", 0.0, 0.5, 0.2135], ["Ga", 0.1667, 0.8333, 0.2135], ["Ga", 0.0, 0.0, 0.2135], ["Ga", 0.1667, 0.3333, 0.2135], ["Ga", 0.3333, 0.6667, 0.2135], ["Ga", 0.3333, 0.1667, 0.2135], ["Ga", 0.5, 0.5, 0.2135], ["Ga", 0.6667, 0.8333, 0.2135], ["Ga", 0.5, 0.0, 0.2135], ["Ga", 0.6667, 0.3333, 0.2135], ["Ga", 0.8333, 0.6667, 0.2135], ["Ga", 0.8333, 0.1667, 0.2135], ["N", 0.1667, 0.6667, 0.2266], ["N", 0.3333, 1.0, 0.2266], ["N", 0.1667, 0.1667, 0.2266], ["N", 0.3333, 0.5, 0.2266], ["N", 0.5, 0.8333, 0.2266], ["N", 0.5, 0.3333, 0.2266], ["N", 0.6667, 0.6667, 0.2266], ["N", 0.8333, 1.0, 0.2266], ["N", 0.6667, 0.1667, 0.2266], ["N", 0.8333, 0.5, 0.2266], ["N", 0.0, 0.8333, 0.2266], ["N", 1.0, 0.3333, 0.2266], ["H", 0.3333, 1.0, 0.2476], ["H", 0.1667, 0.1667, 0.2476], ["H", 0.3333, 0.5, 0.2476], ["H", 0.5, 0.8333, 0.2476], ["H", 0.6667, 0.6667, 0.2476], ["H", 0.6667, 0.1667, 0.2476], ["H", 0.8333, 0.5, 0.2476], ["H", 0.0, 0.8333, 0.2476], ["H", 1.0, 0.3333, 0.2476], ["O", 0.3215, 0.7133, 0.613], ["Sm", 0.1889, 0.8805, 0.7601], ["O", 0.8079, 0.272, 0.843], ["O", 0.0954, 0.7634, 0.9118], ["O", 0.2112, 0.5459, 0.6631], ["O", 0.5168, 0.533, 0.9574], ["Sm", 0.7472, 0.3611, 0.8114], ["O", 0.8675, 0.2274, 0.6124], ["O", 0.6958, 0.2469, 0.6628], ["O", 0.951, 0.5787, 0.6686], ["O", 0.952, 0.4463, 0.7874], ["O", 0.2642, 0.7166, 0.7888], ["O", 0.8928, 0.8871, 0.8396], ["Ca", 0.9182, 0.8012, 0.9302], ["Sm", 0.1838, 0.4655, 0.9366], ["Sm", 0.2548, 0.3133, 0.87], ["O", 0.7057, 0.1802, 0.7766], ["O", 0.5622, 0.9433, 0.671], ["Ca", 0.0412, 0.4708, 0.6987], ["O", 0.1192, 0.6885, 0.7297], ["O", 0.009, 0.9817, 0.9622], ["Sm", 0.1739, 0.6586, 0.8816], ["O", 0.4142, 0.532, 0.7747], ["O", 0.3442, 0.6495, 0.9628], ["Ca", 0.3335, 0.1817, 0.7053], ["Sm", 0.5999, 0.588, 0.7466], ["Ca", 0.4602, 0.7064, 0.6411], ["Sm", 0.8618, 0.9767, 0.8792], ["Sm", 0.3658, 0.3408, 0.6409], ["O", 0.028, 0.0092, 0.9058], ["O", 0.2545, 0.9129, 0.6681], ["Ca", 0.1836, 0.9578, 0.8823], ["Ca", 0.6858, 0.6055, 0.8657], ["O", 0.8298, 0.5704, 0.8333], ["Ca", 0.998, 0.0818, 0.6959], ["O", 0.4831, 0.2939, 0.6693], ["O", 0.6803, 0.4924, 0.7785], ["Sm", 0.7255, 0.1405, 0.6984], ["O", 0.4642, 0.7535, 0.7322], ["Ca", 0.8123, 0.4332, 0.6339], ["O", 0.807, 0.3445, 0.7251], ["Sm", 0.5384, 0.7151, 0.9341], ["O", 0.3353, 0.6763, 0.9104], ["Ca", 0.5063, 0.2353, 0.8689], ["O", 0.7916, 0.6213, 0.7218], ["O", 0.5057, 0.5391, 0.6195], ["Sm", 0.2755, 0.5983, 0.754], ["Ca", 0.6814, 0.4147, 0.6958], ["O", 0.372, 0.1946, 0.9622], ["Sm", 0.56, 0.2122, 0.7527], ["O", 0.5198, 0.2588, 0.8203], ["Ca", 0.9574, 0.9752, 0.7601], ["Sm", 0.1376, 0.0021, 0.6414], ["O", 0.663, 0.8409, 0.6163], ["Ca", 0.0765, 0.6667, 0.8172], ["O", 0.9393, 0.8857, 0.6681], ["O", 0.0156, 0.1895, 0.8601], ["O", 0.5788, 0.6176, 0.8266], ["O", 0.0526, 0.5256, 0.9631], ["Ca", 0.2518, 0.7761, 0.9447], ["Sm", 0.0542, 0.3447, 0.6391], ["O", 0.487, 0.4188, 0.8773], ["O", 0.138, 0.8431, 0.6138], ["Sm", 0.9211, 0.262, 0.7593], ["Ca", 0.8657, 0.4778, 0.9376], ["O", 0.9772, 0.7359, 0.7798], ["Ca", 0.7254, 0.0508, 0.6365], ["O", 0.0212, 0.5059, 0.6146], ["O", 0.4475, 0.9534, 0.9622], ["O", 0.5413, 0.046, 0.6145], ["O", 0.4006, 0.0244, 0.7704], ["Ca", 0.4963, 0.3812, 0.924], ["O", 0.9654, 0.9708, 0.6137], ["Sm", 0.7949, 0.7148, 0.8066], ["O", 0.266, 0.3442, 0.9156], ["Ca", 0.3878, 0.8603, 0.7023], ["O", 0.6875, 0.8704, 0.9619], ["O", 0.8111, 0.616, 0.6126], ["O", 0.2576, 0.1338, 0.8511], ["O", 0.11, 0.4052, 0.7358], ["Sm", 0.4762, 0.0956, 0.652], ["Ca", 0.0023, 0.7689, 0.6981], ["Sm", 0.1926, 0.1437, 0.9369], ["O", 0.3615, 0.1312, 0.9078], ["O", 0.719, 0.7585, 0.9024], ["Ca", 0.3434, 0.0251, 0.8168], ["O", 0.9249, 0.2137, 0.6741], ["Ca", 0.0273, 0.3372, 0.8241], ["O", 0.1925, 0.1891, 0.6689], ["Sm", 0.4601, 0.4163, 0.807], ["Sm", 0.1514, 0.6923, 0.6408], ["O", 0.2656, 0.3779, 0.8262], ["Sm", 0.0735, 0.0831, 0.8229], ["Sm", 0.8486, 0.2809, 0.8853], ["O", 0.9881, 0.1581, 0.79], ["O", 0.5076, 0.3624, 0.73], ["O", 0.2345, 0.8377, 0.8511], ["Ca", 0.8683, 0.0706, 0.9469], ["O", 0.0283, 0.4526, 0.9059], ["O", 0.1002, 0.2699, 0.9626], ["Sm", 0.8067, 0.7806, 0.6331], ["O", 0.7836, 0.0845, 0.9064], ["O", 0.8313, 0.0657, 0.7313], ["Ca", 0.6276, 0.9264, 0.7597], ["O", 0.1945, 0.3227, 0.6132], ["Sm", 0.8983, 0.5576, 0.7528], ["Ca", 0.3574, 0.624, 0.8201], ["O", 0.5098, 0.0948, 0.7135], ["O", 0.114, 0.9842, 0.7272], ["O", 0.7331, 0.7987, 0.77], ["O", 0.1546, 0.5461, 0.8442], ["O", 0.844, 0.6396, 0.9613], ["O", 0.3412, 0.159, 0.618], ["Ca", 0.5369, 0.1392, 0.9358], ["O", 0.1545, 0.0017, 0.7932], ["O", 0.6859, 0.3225, 0.9027], ["O", 0.6993, 0.3047, 0.9626]]}, "structure_after_r2scan": {"lattice_angstrom": [[9.567, 5.524, 0.0], [-9.567, 5.524, 0.0], [0.0, 0.0, 48.664]], "sites_fractional": [["Ga", 0.0044, 0.4998, 0.5767], ["Ga", 0.1642, 0.8374, 0.5762], ["Ga", 0.9889, 0.9929, 0.5756], ["Ga", 0.1686, 0.332, 0.5753], ["Ga", 0.3281, 0.6732, 0.5773], ["Ga", 0.3296, 0.1633, 0.5791], ["Ga", 0.5048, 0.5167, 0.5803], ["Ga", 0.6623, 0.8413, 0.5773], ["Ga", 0.4987, 0.0035, 0.578], ["Ga", 0.6625, 0.3318, 0.5683], ["Ga", 0.8355, 0.6625, 0.5754], ["Ga", 0.8383, 0.1776, 0.576], ["N", 0.1621, 0.6697, 0.5627], ["N", 0.3342, 0.004, 0.5636], ["N", 0.1636, 0.1601, 0.5637], ["N", 0.3362, 0.5061, 0.5646], ["N", 0.4968, 0.8372, 0.5634], ["N", 0.4963, 0.3397, 0.5659], ["N", 0.6698, 0.6741, 0.5645], ["N", 0.8287, 0.0055, 0.5631], ["N", 0.6662, 0.1673, 0.5621], ["N", 0.8344, 0.4958, 0.5622], ["N", 0.9956, 0.8307, 0.562], ["N", 0.0064, 0.3378, 0.5621], ["Ga", 0.1664, 0.6673, 0.5233], ["Ga", 0.3336, 0.0005, 0.5238], ["Ga", 0.166, 0.1651, 0.5237], ["Ga", 0.3341, 0.5017, 0.5241], ["Ga", 0.4995, 0.8338, 0.5237], ["Ga", 0.4962, 0.3342, 0.5234], ["Ga", 0.6667, 0.668, 0.5241], ["Ga", 0.8324, 0.0003, 0.5234], ["Ga", 0.6665, 0.164, 0.5223], ["Ga", 0.8361, 0.5015, 0.5221], ["Ga", 0.0001, 0.8333, 0.5228], ["Ga", 0.001, 0.3341, 0.5228], ["N", 0.0, 0.5, 0.51], ["N", 0.1667, 0.8333, 0.51], ["N", 0.0, 0.0, 0.51], ["N", 0.1667, 0.3333, 0.51], ["N", 0.3333, 0.6667, 0.51], ["N", 0.3333, 0.1667, 0.51], ["N", 0.5, 0.5, 0.51], ["N", 0.6667, 0.8333, 0.51], ["N", 0.5, 0.0, 0.51], ["N", 0.6667, 0.3333, 0.51], ["N", 0.8333, 0.6667, 0.51], ["N", 0.8333, 0.1667, 0.51], ["Ga", 0.0, 0.5, 0.4698], ["Ga", 0.1667, 0.8333, 0.4698], ["Ga", 0.0, 0.0, 0.4698], ["Ga", 0.1667, 0.3333, 0.4698], ["Ga", 0.3333, 0.6667, 0.4698], ["Ga", 0.3333, 0.1667, 0.4698], ["Ga", 0.5, 0.5, 0.4698], ["Ga", 0.6667, 0.8333, 0.4698], ["Ga", 0.5, 0.0, 0.4698], ["Ga", 0.6667, 0.3333, 0.4698], ["Ga", 0.8333, 0.6667, 0.4698], ["Ga", 0.8333, 0.1667, 0.4698], ["N", 0.1667, 0.6667, 0.4567], ["N", 0.3333, 1.0, 0.4567], ["N", 0.1667, 0.1667, 0.4567], ["N", 0.3333, 0.5, 0.4567], ["N", 0.5, 0.8333, 0.4567], ["N", 0.5, 0.3333, 0.4567], ["N", 0.6667, 0.6667, 0.4567], ["N", 0.8333, 1.0, 0.4567], ["N", 0.6667, 0.1667, 0.4567], ["N", 0.8333, 0.5, 0.4567], ["N", 0.0, 0.8333, 0.4567], ["N", 1.0, 0.3333, 0.4567], ["Ga", 0.1667, 0.6667, 0.4165], ["Ga", 0.3333, 1.0, 0.4165], ["Ga", 0.1667, 0.1667, 0.4165], ["Ga", 0.3333, 0.5, 0.4165], ["Ga", 0.5, 0.8333, 0.4165], ["Ga", 0.5, 0.3333, 0.4165], ["Ga", 0.6667, 0.6667, 0.4165], ["Ga", 0.8333, 1.0, 0.4165], ["Ga", 0.6667, 0.1667, 0.4165], ["Ga", 0.8333, 0.5, 0.4165], ["Ga", 0.0, 0.8333, 0.4165], ["Ga", 1.0, 0.3333, 0.4165], ["N", 0.0, 0.5, 0.4033], ["N", 0.1667, 0.8333, 0.4033], ["N", 0.0, 0.0, 0.4033], ["N", 0.1667, 0.3333, 0.4033], ["N", 0.3333, 0.6667, 0.4033], ["N", 0.3333, 0.1667, 0.4033], ["N", 0.5, 0.5, 0.4033], ["N", 0.6667, 0.8333, 0.4033], ["N", 0.5, 0.0, 0.4033], ["N", 0.6667, 0.3333, 0.4033], ["N", 0.8333, 0.6667, 0.4033], ["N", 0.8333, 0.1667, 0.4033], ["Ga", 0.0, 0.5, 0.3631], ["Ga", 0.1667, 0.8333, 0.3631], ["Ga", 0.0, 0.0, 0.3631], ["Ga", 0.1667, 0.3333, 0.3631], ["Ga", 0.3333, 0.6667, 0.3631], ["Ga", 0.3333, 0.1667, 0.3631], ["Ga", 0.5, 0.5, 0.3631], ["Ga", 0.6667, 0.8333, 0.3631], ["Ga", 0.5, 0.0, 0.3631], ["Ga", 0.6667, 0.3333, 0.3631], ["Ga", 0.8333, 0.6667, 0.3631], ["Ga", 0.8333, 0.1667, 0.3631], ["N", 0.1667, 0.6667, 0.3499], ["N", 0.3333, 1.0, 0.3499], ["N", 0.1667, 0.1667, 0.3499], ["N", 0.3333, 0.5, 0.3499], ["N", 0.5, 0.8333, 0.3499], ["N", 0.5, 0.3333, 0.3499], ["N", 0.6667, 0.6667, 0.3499], ["N", 0.8333, 1.0, 0.3499], ["N", 0.6667, 0.1667, 0.3499], ["N", 0.8333, 0.5, 0.3499], ["N", 0.0, 0.8333, 0.3499], ["N", 1.0, 0.3333, 0.3499], ["H", 0.3333, 1.0, 0.329], ["H", 0.1667, 0.1667, 0.329], ["H", 0.3333, 0.5, 0.329], ["H", 0.5, 0.8333, 0.329], ["H", 0.6667, 0.6667, 0.329], ["H", 0.6667, 0.1667, 0.329], ["H", 0.8333, 0.5, 0.329], ["H", 0.0, 0.8333, 0.329], ["H", 1.0, 0.3333, 0.329], ["Ga", 0.0027, 0.5036, 0.0001], ["Ga", 0.1664, 0.8339, 0.0088], ["Ga", 0.0062, 0.9966, 0.0002], ["Ga", 0.1553, 0.3193, 0.9999], ["Ga", 0.3351, 0.6639, 0.0001], ["Ga", 0.3473, 0.1776, 0.9987], ["Ga", 0.5014, 0.5076, 0.9956], ["Ga", 0.6744, 0.8366, 0.9993], ["Ga", 0.4964, 0.9877, 0.9974], ["Ga", 0.6739, 0.3314, 0.9978], ["Ga", 0.8271, 0.655, 0.9988], ["Ga", 0.8323, 0.1698, 0.008], ["N", 0.1714, 0.669, 0.0146], ["N", 0.337, 0.0031, 0.0126], ["N", 0.1731, 0.1632, 0.0132], ["N", 0.3269, 0.4908, 0.0118], ["N", 0.5039, 0.8295, 0.0132], ["N", 0.5115, 0.3443, 0.0117], ["N", 0.6673, 0.6679, 0.0125], ["N", 0.8416, 0.0046, 0.0134], ["N", 0.6584, 0.1565, 0.0136], ["N", 0.8352, 0.4959, 0.0139], ["N", 0.9947, 0.8255, 0.014], ["N", 0.9999, 0.3361, 0.0147], ["Ga", 0.1675, 0.6648, 0.0544], ["Ga", 0.3366, 0.0035, 0.0535], ["Ga", 0.1683, 0.1667, 0.053], ["Ga", 0.3336, 0.4983, 0.0521], ["Ga", 0.5007, 0.8331, 0.0528], ["Ga", 0.5028, 0.337, 0.0519], ["Ga", 0.6657, 0.6657, 0.0524], ["Ga", 0.8338, 0.9985, 0.0539], ["Ga", 0.6632, 0.1658, 0.0537], ["Ga", 0.8331, 0.4994, 0.053], ["Ga", 0.9964, 0.8315, 0.0541], ["Ga", 0.0021, 0.3357, 0.0545], ["N", 0.0, 0.5, 0.0665], ["N", 0.1667, 0.8333, 0.0665], ["N", 0.0, 0.0, 0.0665], ["N", 0.1667, 0.3333, 0.0665], ["N", 0.3333, 0.6667, 0.0665], ["N", 0.3333, 0.1667, 0.0665], ["N", 0.5, 0.5, 0.0665], ["N", 0.6667, 0.8333, 0.0665], ["N", 0.5, 0.0, 0.0665], ["N", 0.6667, 0.3333, 0.0665], ["N", 0.8333, 0.6667, 0.0665], ["N", 0.8333, 0.1667, 0.0665], ["Ga", 0.0, 0.5, 0.1067], ["Ga", 0.1667, 0.8333, 0.1067], ["Ga", 0.0, 0.0, 0.1067], ["Ga", 0.1667, 0.3333, 0.1067], ["Ga", 0.3333, 0.6667, 0.1067], ["Ga", 0.3333, 0.1667, 0.1067], ["Ga", 0.5, 0.5, 0.1067], ["Ga", 0.6667, 0.8333, 0.1067], ["Ga", 0.5, 0.0, 0.1067], ["Ga", 0.6667, 0.3333, 0.1067], ["Ga", 0.8333, 0.6667, 0.1067], ["Ga", 0.8333, 0.1667, 0.1067], ["N", 0.1667, 0.6667, 0.1199], ["N", 0.3333, 1.0, 0.1199], ["N", 0.1667, 0.1667, 0.1199], ["N", 0.3333, 0.5, 0.1199], ["N", 0.5, 0.8333, 0.1199], ["N", 0.5, 0.3333, 0.1199], ["N", 0.6667, 0.6667, 0.1199], ["N", 0.8333, 1.0, 0.1199], ["N", 0.6667, 0.1667, 0.1199], ["N", 0.8333, 0.5, 0.1199], ["N", 0.0, 0.8333, 0.1199], ["N", 1.0, 0.3333, 0.1199], ["Ga", 0.1667, 0.6667, 0.1601], ["Ga", 0.3333, 1.0, 0.1601], ["Ga", 0.1667, 0.1667, 0.1601], ["Ga", 0.3333, 0.5, 0.1601], ["Ga", 0.5, 0.8333, 0.1601], ["Ga", 0.5, 0.3333, 0.1601], ["Ga", 0.6667, 0.6667, 0.1601], ["Ga", 0.8333, 1.0, 0.1601], ["Ga", 0.6667, 0.1667, 0.1601], ["Ga", 0.8333, 0.5, 0.1601], ["Ga", 0.0, 0.8333, 0.1601], ["Ga", 1.0, 0.3333, 0.1601], ["N", 0.0, 0.5, 0.1733], ["N", 0.1667, 0.8333, 0.1733], ["N", 0.0, 0.0, 0.1733], ["N", 0.1667, 0.3333, 0.1733], ["N", 0.3333, 0.6667, 0.1733], ["N", 0.3333, 0.1667, 0.1733], ["N", 0.5, 0.5, 0.1733], ["N", 0.6667, 0.8333, 0.1733], ["N", 0.5, 0.0, 0.1733], ["N", 0.6667, 0.3333, 0.1733], ["N", 0.8333, 0.6667, 0.1733], ["N", 0.8333, 0.1667, 0.1733], ["Ga", 0.0, 0.5, 0.2135], ["Ga", 0.1667, 0.8333, 0.2135], ["Ga", 0.0, 0.0, 0.2135], ["Ga", 0.1667, 0.3333, 0.2135], ["Ga", 0.3333, 0.6667, 0.2135], ["Ga", 0.3333, 0.1667, 0.2135], ["Ga", 0.5, 0.5, 0.2135], ["Ga", 0.6667, 0.8333, 0.2135], ["Ga", 0.5, 0.0, 0.2135], ["Ga", 0.6667, 0.3333, 0.2135], ["Ga", 0.8333, 0.6667, 0.2135], ["Ga", 0.8333, 0.1667, 0.2135], ["N", 0.1667, 0.6667, 0.2266], ["N", 0.3333, 1.0, 0.2266], ["N", 0.1667, 0.1667, 0.2266], ["N", 0.3333, 0.5, 0.2266], ["N", 0.5, 0.8333, 0.2266], ["N", 0.5, 0.3333, 0.2266], ["N", 0.6667, 0.6667, 0.2266], ["N", 0.8333, 1.0, 0.2266], ["N", 0.6667, 0.1667, 0.2266], ["N", 0.8333, 0.5, 0.2266], ["N", 0.0, 0.8333, 0.2266], ["N", 1.0, 0.3333, 0.2266], ["H", 0.3333, 1.0, 0.2476], ["H", 0.1667, 0.1667, 0.2476], ["H", 0.3333, 0.5, 0.2476], ["H", 0.5, 0.8333, 0.2476], ["H", 0.6667, 0.6667, 0.2476], ["H", 0.6667, 0.1667, 0.2476], ["H", 0.8333, 0.5, 0.2476], ["H", 0.0, 0.8333, 0.2476], ["H", 1.0, 0.3333, 0.2476], ["O", 0.3074, 0.6994, 0.6133], ["Sm", 0.1573, 0.8869, 0.7584], ["O", 0.769, 0.2313, 0.8434], ["O", 0.0398, 0.7299, 0.9127], ["O", 0.1953, 0.5433, 0.665], ["O", 0.4928, 0.5478, 0.9587], ["Sm", 0.7071, 0.3301, 0.8131], ["O", 0.8516, 0.2197, 0.6123], ["O", 0.671, 0.2421, 0.6622], ["O", 0.9211, 0.5645, 0.6691], ["O", 0.9291, 0.4336, 0.7883], ["O", 0.2499, 0.7139, 0.7949], ["O", 0.869, 0.8646, 0.8403], ["Ca", 0.8739, 0.7873, 0.9336], ["Sm", 0.1757, 0.467, 0.9395], ["Sm", 0.2102, 0.3148, 0.8716], ["O", 0.6682, 0.1573, 0.7782], ["O", 0.5246, 0.9258, 0.6707], ["Ca", 0.0236, 0.4785, 0.6995], ["O", 0.0903, 0.6804, 0.7299], ["O", 0.0107, 0.9708, 0.9635], ["Sm", 0.1384, 0.6389, 0.8819], ["O", 0.3656, 0.5082, 0.7762], ["O", 0.3267, 0.6675, 0.9631], ["Ca", 0.2992, 0.1812, 0.7044], ["Sm", 0.5447, 0.5811, 0.745], ["Ca", 0.4476, 0.7191, 0.6435], ["Sm", 0.8167, 0.9523, 0.8785], ["Sm", 0.3535, 0.3536, 0.6407], ["O", 0.9801, 0.9934, 0.9086], ["O", 0.2132, 0.8984, 0.6705], ["Ca", 0.1225, 0.922, 0.8823], ["Ca", 0.6494, 0.5628, 0.8679], ["O", 0.8009, 0.5458, 0.8347], ["Ca", 0.9645, 0.0661, 0.6959], ["O", 0.455, 0.2913, 0.6705], ["O", 0.6419, 0.4641, 0.7789], ["Sm", 0.6902, 0.1214, 0.6986], ["O", 0.4309, 0.7239, 0.7323], ["Ca", 0.7965, 0.421, 0.6334], ["O", 0.7576, 0.3236, 0.7271], ["Sm", 0.5267, 0.748, 0.935], ["O", 0.3129, 0.6864, 0.9098], ["Ca", 0.4407, 0.1947, 0.8717], ["O", 0.7561, 0.6141, 0.7213], ["O", 0.5177, 0.5505, 0.6191], ["Sm", 0.2327, 0.5894, 0.7561], ["Ca", 0.6507, 0.4027, 0.6957], ["O", 0.3817, 0.2063, 0.9616], ["Sm", 0.5262, 0.1976, 0.7514], ["O", 0.4771, 0.2092, 0.8233], ["Ca", 0.8874, 0.937, 0.758], ["Sm", 0.1119, 0.0006, 0.6409], ["O", 0.6439, 0.8437, 0.6155], ["Ca", 0.0418, 0.6391, 0.8182], ["O", 0.911, 0.877, 0.668], ["O", 0.9716, 0.1691, 0.8619], ["O", 0.5277, 0.5661, 0.8282], ["O", 0.0366, 0.5268, 0.9639], ["Ca", 0.2479, 0.8035, 0.9408], ["Sm", 0.0376, 0.3292, 0.6417], ["O", 0.4463, 0.3912, 0.8788], ["O", 0.1502, 0.8578, 0.6128], ["Sm", 0.8885, 0.2402, 0.7599], ["Ca", 0.8602, 0.4848, 0.9372], ["O", 0.9471, 0.744, 0.7808], ["Ca", 0.7048, 0.0488, 0.6369], ["O", 0.0067, 0.4957, 0.6144], ["O", 0.4629, 0.9527, 0.9607], ["O", 0.526, 0.0466, 0.614], ["O", 0.3879, 0.9677, 0.762], ["Ca", 0.4907, 0.4082, 0.9255], ["O", 0.9374, 0.9454, 0.6118], ["Sm", 0.7466, 0.6888, 0.8088], ["O", 0.2523, 0.3337, 0.9181], ["Ca", 0.3518, 0.8518, 0.7045], ["O", 0.7075, 0.8746, 0.9625], ["O", 0.8191, 0.6151, 0.612], ["O", 0.212, 0.122, 0.8593], ["O", 0.0733, 0.393, 0.7351], ["Sm", 0.4459, 0.0875, 0.6525], ["Ca", 0.9718, 0.7592, 0.6974], ["Sm", 0.1872, 0.1256, 0.9363], ["O", 0.3168, 0.0518, 0.9109], ["O", 0.6773, 0.7251, 0.9029], ["Ca", 0.3374, 0.9666, 0.8141], ["O", 0.8804, 0.179, 0.6726], ["Ca", 0.9846, 0.2998, 0.8246], ["O", 0.1585, 0.1971, 0.6678], ["Sm", 0.407, 0.3591, 0.8049], ["Sm", 0.1308, 0.6874, 0.6408], ["O", 0.21, 0.3248, 0.8235], ["Sm", 0.0629, 0.0637, 0.8222], ["Sm", 0.8122, 0.2613, 0.8866], ["O", 0.9469, 0.1176, 0.7891], ["O", 0.4626, 0.3481, 0.7307], ["O", 0.1841, 0.8153, 0.8498], ["Ca", 0.8746, 0.0749, 0.9447], ["O", 0.009, 0.4289, 0.9071], ["O", 0.0831, 0.2611, 0.9647], ["Sm", 0.7687, 0.7546, 0.6334], ["O", 0.7322, 0.0573, 0.9087], ["O", 0.7908, 0.0408, 0.7313], ["Ca", 0.5711, 0.9095, 0.7624], ["O", 0.174, 0.3114, 0.6122], ["Sm", 0.8545, 0.5445, 0.7542], ["Ca", 0.3238, 0.5821, 0.8197], ["O", 0.467, 0.0917, 0.7092], ["O", 0.0722, 0.9763, 0.7266], ["O", 0.6755, 0.7753, 0.7723], ["O", 0.1269, 0.5079, 0.8457], ["O", 0.8075, 0.6194, 0.9626], ["O", 0.3327, 0.1675, 0.6178], ["Ca", 0.5335, 0.1437, 0.9363], ["O", 0.2063, 0.0429, 0.7931], ["O", 0.6543, 0.3231, 0.903], ["O", 0.7078, 0.2995, 0.963]]}, "definitions": "The barrier for holes is the channel's valence edge less the insulator's, and that for electrons is the insulator's conduction edge less the channel's. By our own rule, the glass's valence edge passes over one filled level for every 20 anions, which in oxides usually puts it 0.2 to 0.7 eV under the highest, and with nitrogen can put it further. Its conduction edge passes over up to as many empty levels that are spread over fewer than ten atoms.", "run_times": ["r²SCAN and HSE06 on the channel's crystal in our DFT code (4 atoms): 11 s on 16 vCPUs (Intel Xeon).", "melt, quench and vibrations of the glass with PET-MAD, 6 runs (99 atoms): 1,179 to 1,565 s each on 4 vCPUs (AMD EPYC).", "r²SCAN relaxation of the glass in our DFT code, 6 runs (99 atoms): 153 to 1,030 s each on 16 vCPUs (AMD EPYC, Intel Xeon).", "levels of the glass in our DFT code, once with HSE06 and twice with dielectric-dependent PBE0, 6 runs (99 atoms): 249 to 1,017 s each on 16 vCPUs (AMD EPYC, Intel Xeon).", "melt and quench of the insulator on the channel with PET-MAD, 10 runs (285 atoms): 879 to 1,472 s each on 16 vCPUs (AMD EPYC, Intel Xeon).", "r²SCAN relaxation of the stack in our DFT code, 10 runs (375 atoms): 593 to 1,006 s each on 16 vCPUs (AMD EPYC, Intel Xeon)."]}